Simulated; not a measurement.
{"formula": "MoSeS", "space_group": "R3m", "property": "band gap under pressure", "method": {"name": "r²SCAN+rVV10, from cells of slightly less and more volume with the shape and atoms relaxed, at 0 K", "program": "dft", "known_error": "In our tests of r²SCAN on nine mostly stiff crystals without moments, the gap's dE/d ln V was on average 1.0 eV from the measured one and its dE/dP 7 meV per GPa, though a soft crystal's error per GPa can be many times that."}, "notes": ["Its molecules, chains or layers are only weakly bound to one another, so the modulus, and any slope per GPa, is rough."], "caution": "Some of these results are doubtful; see the notes after them.", "values": {"gap_slope_with_pressure_meV_per_GPa": -92.9, "gap_slope_with_log_volume_eV": 3.66, "least_direct_gap_slope_with_log_volume_eV": -0.93, "hydrostatic_bulk_modulus_GPa": 39.4}, "structure": {"cell": {"a": 3.24, "c": 19.014}, "sites": [["Mo", "3a", 0, 0, 0], ["Se", "3a", 0, 0, 0.4223], ["S", "3a", 0, 0, 0.2534]], "relaxed_in": "r²SCAN+rVV10", "starting_structure": "a calculated one from the Open Quantum Materials Database"}, "ground_state": {"method": "r²SCAN+rVV10", "program": "dft", "energy_above_hull_meV_per_atom": 7, "band_gap_eV": 0.93, "magnetic_order": "none"}, "notes_on_the_results": {"notes": ["With 2% less and more volume (steps of 0.02 in ln V), and the shape and atoms relaxed, the pressure changes by +0.90 and −0.68 GPa, which is a bulk modulus of 39.4 GPa. Each 1% of volume changes a by 0.10% and c by 0.80%.", "The r²SCAN+rVV10 gap changes by −75 meV when squeezed and by +71 meV when stretched, so dE/d ln V is 3.66 eV and dE/dP is −92.9 meV per GPa.", "The least direct gap changes by +18 meV when squeezed and by −19 meV when stretched, so its dE/d ln V is −0.93 eV and its dE/dP is 23.7 meV per GPa.", "A slope of under 1 eV in the volume is within the method's error, so even its sign is unsure.", "The remaining notes are on the crystal's structure and ground state.", "At its size, the gap in r²SCAN+rVV10 is typically 20 to 40% too narrow, by our tests, and can be under half the real one."]}, "run_times": {"this_property": ["r²SCAN+rVV10 relaxation in a fixed cell, 5 runs (3 atoms, 722 k-points): from 7 s (1 step) to 18 s (4 steps) on 4 vCPUs (AMD EPYC), summing to 61 s.", "r²SCAN+rVV10 single point with band energies, 3 runs (3 atoms, bands at 62 k-points): from 6 s (196 k-points) to 8 s (400 k-points) on 4 vCPUs (AMD EPYC), summing to 21 s.", "Together these used 5.5 vCPU-minutes."]}}